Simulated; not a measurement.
{"formula": "YBiMg2O6", "space_group": "R3", "property": "phonon spectrum", "method": {"name": "harmonic phonons by finite displacements in r²SCAN", "program": "The DFT code for the forces and phonopy 4.13 for the interpolation, with our own scripts for the force constants and sums", "known_error": "In our tests of r²SCAN on insulators without moments, the highest optical frequency at Γ, without any longitudinal shift, was typically 1.3% from the measured one (91 crystals) and the entropy at 298 K 1.2% (62), with nine in ten within about 6 and 4%, but one soft polar mode was 30% too low."}, "notes": ["The force constants are from frozen waves at 4 distinct wavevectors, on a superlattice that is at least 10 Å across.", "The LO–TO splitting is from Born charges and ε∞ found by perturbation theory with r²SCAN.", "The optical frequencies at Γ are without the shift of the longitudinal modes.", "The sums over the modes are given whether or not the crystal survives to each temperature, and leave out anharmonicity and thermal expansion.", "An instability between the calculated wavevectors could be missed, as could a weak one to a uniform strain.", "The Debye temperature is that of a Debye spectrum with the same mean frequency, and can lie far from the usual one, which rests on the sound waves.", "The dispersion's lines are in the reciprocal axes of the conventional cell, and run from Γ up to the wave that doubles the primitive cell. A point with * is interpolated, which is least sure for the lowest branches, and can make a real mode imaginary. At ζ = 0 the longitudinal modes have their shift for that direction.", "Wavevectors q are in the reciprocal axes of the conventional cell.", "The vibrations are calculated without spin–orbit coupling, which can shift them with such heavy atoms.", "The remaining notes are on the crystal's structure and ground state.", "The gap in r²SCAN is typically 20 to 30% too narrow, by our tests."], "structure": {"cell": {"a": 5.406, "c": 14.452}, "sites": [["Y", "3a", 0, 0, 0], ["Bi", "3a", 0, 0, 0.4885], ["Mg", "3a", 0, 0, 0.2814], ["Mg", "3a", 0, 0, 0.7844], ["O", "9b", 0.0056, 0.3105, 0.884], ["O", "9b", 0.028, 0.635, 0.0545]], "relaxed_in": "r²SCAN", "starting_structure": "a calculated one from the Alexandria database"}, "values": {"has_imaginary_modes": false, "highest_frequency_cm-1": 652, "optical_frequencies_at_gamma_cm-1": [166, 188, 188, 227, 252, 252, 268, 268, 295, 295, 299, 340, 360, 360, 379, 396, 396, 422, 449, 449, 482, 503, 503, 550, 568, 568, 622], "highest_longitudinal_frequency_at_gamma_cm-1": 652, "frequencies_at_zone_boundary_cm-1": {"q = (1/2, 0, 1/2)": [90, 108, 118, 124, 146, 157, 220, 252, 265, 271, 293, 301, 315, 316, 320, 346, 366, 383, 386, 418, 424, 459, 467, 486, 515, 542, 550, 576, 633, 638], "q = (0, 1/2, 1)": [93, 100, 114, 135, 136, 166, 229, 249, 268, 273, 279, 288, 307, 311, 341, 351, 365, 386, 390, 419, 429, 453, 480, 507, 519, 531, 549, 562, 627, 642], "q = (0, 0, 3/2)": [103, 103, 120, 138, 138, 153, 257, 264, 264, 280, 280, 293, 315, 315, 347, 357, 357, 386, 390, 390, 446, 446, 455, 518, 518, 543, 556, 556, 624, 640]}, "dispersion_cm-1": {"(ζ, 0, 0)": {"ζ = 0": [0, 0, 0, 166, 188, 192, 227, 252, 263, 269, 278, 295, 296, 299, 340, 360, 373, 379, 396, 413, 422, 449, 482, 499, 503, 550, 552, 568, 622, 652], "ζ = 3/4*": [87, 91, 118, 137, 154, 163, 234, 257, 263, 270, 287, 296, 312, 321, 331, 346, 369, 375, 394, 416, 431, 452, 472, 499, 515, 538, 552, 566, 627, 641], "ζ = 3/2": [93, 100, 114, 135, 136, 166, 229, 249, 268, 273, 279, 288, 307, 311, 341, 351, 365, 386, 390, 419, 429, 453, 480, 507, 519, 531, 549, 562, 627, 642]}, "(ζ, ζ, 0)": {"ζ = 0": [0, 0, 0, 166, 188, 192, 227, 252, 263, 269, 278, 295, 296, 299, 340, 360, 373, 379, 396, 413, 422, 449, 482, 499, 503, 550, 552, 568, 622, 652], "ζ = 1/3*": [99, 104, 112, 125, 134, 155, 227, 247, 264, 276, 285, 300, 306, 323, 339, 350, 368, 377, 385, 414, 429, 452, 470, 501, 514, 534, 556, 569, 632, 636], "ζ = 1/2": [93, 100, 114, 135, 136, 166, 229, 249, 268, 273, 279, 288, 307, 311, 341, 351, 365, 386, 390, 419, 429, 453, 480, 507, 519, 531, 549, 562, 627, 642]}, "(0, 0, ζ)": {"ζ = 0": [0, 0, 0, 168, 188, 188, 252, 252, 259, 269, 269, 295, 295, 333, 356, 360, 360, 381, 396, 396, 439, 449, 449, 503, 503, 541, 568, 568, 618, 646], "ζ = 3/4*": [63, 65, 93, 160, 166, 166, 251, 252, 260, 277, 287, 293, 308, 312, 353, 358, 360, 387, 390, 397, 445, 447, 450, 505, 515, 542, 559, 566, 621, 643], "ζ = 3/2": [103, 103, 120, 138, 138, 153, 257, 264, 264, 280, 280, 293, 315, 315, 347, 357, 357, 386, 390, 390, 446, 446, 455, 518, 518, 543, 556, 556, 624, 640]}}, "density_of_states": {"bin_width_cm-1": 40, "percent_of_modes": [0, 1, 8, 8, 3, 3, 11, 11, 8, 10, 6, 7, 7, 7, 3, 5, 2]}, "mean_frequency_cm-1": 350, "mean_frequency_by_element_cm-1": {"Y": 185, "Bi": 160, "Mg": 320, "O": 419}, "debye_temperature_of_the_mean_frequency_K": 671, "widest_gap_cm-1": 42, "branch_groups": [{"branches": 6, "range_cm-1": [0, 192], "kinetic_energy_percent": {"Bi": 41, "Y": 37, "O": 14}}, {"branches": 19, "range_cm-1": [220, 522], "kinetic_energy_percent": {"O": 66, "Mg": 28}}, {"branches": 3, "range_cm-1": [531, 576], "kinetic_energy_percent": {"O": 95}}, {"branches": 2, "range_cm-1": [618, 652], "kinetic_energy_percent": {"O": 92}}], "zero_point_energy_meV_per_atom": 65.0, "vibrational_free_energy_meV_per_atom": {"50 K": 65, "100 K": 64, "200 K": 56, "298 K": 41, "600 K": -42, "1000 K": -209}, "vibrational_entropy_J_per_K_mol_atoms": {"50 K": 0.9, "100 K": 3.8, "200 K": 11.4, "298 K": 18.3, "600 K": 33.5, "1000 K": 45.7}, "isochoric_heat_capacity_J_per_K_mol_atoms": {"50 K": 2.2, "100 K": 6.9, "200 K": 15.2, "298 K": 19.4, "600 K": 23.3, "1000 K": 24.3}, "isochoric_specific_heat_at_298_K_J_per_g_K": 0.438, "mean_on_site_force_constant_N_per_m": {"Y": 235, "Bi": 471, "Mg": 160, "O": 183}, "rms_displacement_along_one_axis_at_298_K_Å": {"Y": 0.07, "Bi": 0.057, "Mg": 0.075, "O": 0.078}, "rms_displacement_along_one_axis_at_0_K_Å": {"Y": 0.036, "Bi": 0.026, "Mg": 0.05, "O": 0.055}, "rms_displacement_by_axis_at_298_K_Å": {"Y": {"c": 0.073, "perpendicular to c": 0.068}, "Bi": {"c": 0.06, "perpendicular to c": 0.056}, "Mg": {"c": 0.08, "perpendicular to c": 0.073}, "O": {"c": 0.082, "perpendicular to c": 0.076}}}, "ground_state": {"method": "r²SCAN", "program": "dft", "energy_above_hull_meV_per_atom": 25, "magnetic_order": "none"}, "notes_on_the_results": {"notes": ["The zone's boundary is listed only where a wave doubles the cell. The softest mode there has 48% of its kinetic energy on Bi, 26% on O and 19% on Y. O moves furthest."]}, "run_times": {"this_property": ["r²SCAN single point, 21 runs (10 atoms, 6×6×6 k-mesh): 15 to 30 s each on 4 vCPUs (AMD EPYC), summing to 8.7 min.", "r²SCAN single point, 72 runs (20 atoms, 108 k-points): 12 to 17 s each on 16 vCPUs (AMD EPYC), summing to 17 min.", "r²SCAN DFPT permittivity and Born charges with their ground state (10 atoms, 5×5×5 k-mesh, further k-points of its own for the field's response): 13 s on 16 vCPUs (AMD EPYC).", "phonopy, phonon spectrum and thermal properties from given force constants (10 atoms): 5 s on 4 vCPUs (AMD EPYC).", "phonopy, phonon density of states from given force constants (10 atoms): 3 s on 4 vCPUs (AMD EPYC).", "phonopy, phonon dispersion from given force constants (10 atoms): 1 s on 4 vCPUs (AMD EPYC).", "Together these used 5.3 vCPU-hours."]}}